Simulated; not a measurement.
{"formula": "Sc2HfRu3Si3", "space_group": "Amm2", "property": "relaxed structure and formation energy", "method": {"name": "r²SCAN", "program": "dft", "known_error": "On alloys and other crystals with few anions or none in our tests, it missed measured formation enthalpies by 0.05 eV per atom and volumes by 1.5% on average. Its competing phases and elements may have used one too. Put on one zero, their energies agreed within 0.13 meV per atom in nine of ten, but about one magnetic run in fifty ended in another state."}, "notes": ["A learned potential took the relaxation's first steps, and DFT finished it. No distortion of lower symmetry was looked for, except any that an order of spins or orbitals brings, so the crystal may be unstable against one.", "The values with spin–orbit coupling rest on a further run, with no atom moved and the spins started along c. All the others leave it out.", "The hull is built from a list of measured and predicted phases of these elements, in the same method. Most of those were relaxed by a learned potential and then loosely by DFT, which in a few left the potential's cell as it was.", "In our tests the cohesive energies of 22 transition metals missed by 0.4 eV per atom on average, and a compound carries its elements' errors in proportion.", "The states at the Fermi level are averaged over about 0.1 eV.", "A label such as Ru1 counts that element's sites, in the structure's order.", "Our list of phases has no other structure of this formula, so none was compared."], "caution": "Some of these results are doubtful; see the notes after them.", "structure": {"cell": {"a": 3.446, "b": 11.783, "c": 6.831}, "sites": [["Sc", "4d", 0, 0.2025, 0], ["Hf", "2a", 0, 0, 0.3895], ["Ru", "2b", 0.5, 0, 0.0462], ["Ru", "4e", 0.5, 0.1234, 0.6695], ["Si", "2a", 0, 0, 0.7966], ["Si", "4e", 0.5, 0.168, 0.296]], "relaxed_in": "r²SCAN", "before_relaxation": {"source": "a calculated one from the Open Quantum Materials Database", "space_group": "Amm2", "cell": {"a": 3.488, "b": 11.813, "c": 6.833}, "sites": [["Sc", "4d", 0, 0.2029, 0], ["Hf", "2a", 0, 0, 0.3878], ["Ru", "2b", 0.5, 0, 0.047], ["Ru", "4e", 0.5, 0.1235, 0.6687], ["Si", "2a", 0, 0, 0.7962], ["Si", "4e", 0.5, 0.1684, 0.2955]]}}, "values": {"formation_energy_eV_per_atom": -0.978, "energy_above_hull_meV_per_atom": 3, "cohesive_energy_eV_per_atom": 6.23, "band_gap_eV": 0.0, "states_at_fermi_level_per_eV_per_atom": 0.26, "unenhanced_sommerfeld_coefficient_mJ_per_K2_per_mol_of_atoms": 0.62, "density_g_per_cm3": 7.85, "volume_Å3_per_atom": 15.41, "magnetic_order": "ferrimagnetic", "kind_of_order_is_decided_in_this_method": false, "net_moment_μB_per_formula_unit": 0.1, "formation_energy_with_spin_orbit_eV_per_atom": -0.978, "band_gap_with_spin_orbit_eV": 0.0, "states_at_fermi_level_with_spin_orbit_per_eV_per_atom": 0.26, "dimensions_of_bonding": 3, "is_polar": true, "nearest_neighbours_Å": {"Ru–Si": 2.42, "Sc–Si": 2.69, "Hf–Si": 2.7}, "neighbours": {"Sc": "5 Si (4 at 2.69 and 1 at 2.76 Å), 6 Ru (2 at 2.92, 2 at 2.96 and 2 at 2.99 Å), 2 Sc at 3.45 Å and 2 Hf at 3.57 and 3.59 Å", "Hf": "5 Si (4 at 2.70 and 1 at 2.78 Å), 6 Ru (2 at 2.91 and 4 at 2.96 Å), 2 Hf at 3.45 Å and 4 Sc (2 at 3.57 and 2 at 3.59 Å)", "Ru1": "4 Si (2 at 2.42 and 2 at 2.61 Å), 2 Hf at 2.91 Å, 2 Ru at 2.96 Å and 4 Sc at 2.96 Å", "Ru2": "4 Si (2 at 2.42, 1 at 2.60 and 1 at 2.61 Å), 2 Ru at 2.91 and 2.96 Å, 4 Sc (2 at 2.92 and 2 at 2.99 Å) and 2 Hf at 2.96 Å", "Si1": "6 Ru at 2.42 Å, 2 Sc at 2.76 Å and 1 Hf at 2.78 Å", "Si2": "3 Ru (1 at 2.60 and 2 at 2.61 Å), 4 Sc at 2.69 Å and 2 Hf at 2.70 Å"}, "shortest_distances_of_other_pairs_Å": {"Si–Si": 3.45}, "lowest_mixture_of_other_formulas": [{"formula": "ScRuSi", "space_group": "P-62m", "share_of_atoms": 0.5, "formation_energy_eV_per_atom": -0.969, "structure_is_from": "the Materials Project"}, {"formula": "ScHf2Ru3Si3", "space_group": "Ima2", "share_of_atoms": 0.5, "formation_energy_eV_per_atom": -0.993, "structure_is_from": "our own calculations"}], "energy_above_that_mixture_meV_per_atom": 3}, "notes_on_the_results": {"notes": ["Another order lies about as low in the rougher runs, and the net moment is small, so the kind of order isn't decided.", "The formation energy is relative to hcp Sc (ferromagnetic in r²SCAN, unlike the real metal; the moments lower that metal by about 40 meV per Sc atom), hcp Hf, hcp Ru and diamond Si.", "The relaxed crystal is itself among the listed phases, one from OQMD.", "DFT often gives a metal weak moments that the real one lacks, so this one's may not be real.", "Its electrons could fill whole bands, but these overlap the next by at least 1.13 eV."]}, "run_times": {"relaxation_and_ground_state": ["The learned potential PET-MAD, first guess at the structure, which DFT may not use (9 atoms): 10 s on 4 vCPUs (Intel Xeon).", "r²SCAN single point, 8 runs (9 atoms): from 15 s (210 k-points, light settings) to 50 s (360 k-points, spin-polarised, light settings) on 4 vCPUs (AMD EPYC), summing to 4.1 min.", "r²SCAN single point, 7 runs (spin-polarised): from 23 s (18 atoms, 5×5×5 k-mesh, light settings) to 80 s (18 atoms, 300 k-points) on 16 vCPUs (AMD EPYC), summing to 4.9 min.", "r²SCAN relaxation (9 atoms, 324 k-points, spin-polarised, 7 steps): 61 s on 16 vCPUs (AMD EPYC).", "r²SCAN single point with band energies (9 atoms, 600 k-points, bands at 265 k-points, spin-polarised): 46 s on 16 vCPUs (AMD EPYC).", "r²SCAN single point with density of states (9 atoms, 150 k-points, 1,200-point k-mesh for the density of states, spin-polarised): 33 s on 16 vCPUs (AMD EPYC).", "r²SCAN+SOC single point with density of states (9 atoms, 150 k-points, 1,200-point k-mesh for the density of states): 1.7 min on 16 vCPUs (AMD EPYC).", "Together these used 2.7 vCPU-hours."]}}